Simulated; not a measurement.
{"formula": "LaScAgIn", "space_group": "F-43m", "property": "orbital make-up of the electronic states", "method": {"name": "r²SCAN, with Löwdin's projections of the states", "program": "our DFT code", "known_error": "In our tests on 61 crystals, our DFT code and VASP agreed within 0.05 eV on a centre and 1 point on a share nine times in ten, but another choice of orbitals often changes a share by 10 to 60% of itself, and typically moves a centre by 0.1 eV, or by 0.3 for an early metal's d and 0.7 for a metal's p."}, "notes": ["Our DFT code projects the states on free atoms' orbitals, made orthogonal by Löwdin's method, and our own script averages over energy, so counts and shares are approximate.", "A shell's centre is the mean energy of the middle 80% of its filled states, over all its element's atoms, and its marks are the means around their 10% and 90% points. Its count includes its share of the bonds, so a formally empty shell has one too.", "Energies are from the Fermi level, and states are counted down to −12 eV, or −17 for La 5d, Sc 3d, In 5s and In 5p. A shell may have gaps between its marks, so its centre is a mean and needn't be a level. Weight in a distant band can pull a mark far out, and the centre too.", "Densities of states are of both spins, and are converged to about 5%, except beside narrow peaks and in dips. Those at the Fermi level are averaged over about 0.1 eV, so beside a steep edge they take in its tail.", "The rest of the states lies in shells that aren't named, such as most elements' outer s, or in no orbital, as between the atoms. Most metals' empty p shells aren't projected on, so their neighbours' counts and shares take in part of that weight.", "The d shells of La and Sc are wide enough to take in part of the neighbours' states, so their weight in the filled states and at the Fermi level can be too high.", "The f shell of La is empty in the free atom, so its count is mixed in from other states, and its weight in the filled states and at the Fermi level depends much on the projection.", "These states are calculated without spin–orbit coupling, which would split In 5p."], "structure": {"cell": {"a": 7.443}, "sites": [["La", "4a", 0, 0, 0], ["Sc", "4b", 0.5, 0.5, 0.5], ["Ag", "4c", 0.25, 0.25, 0.25], ["In", "4d", 0.75, 0.75, 0.75]], "relaxed_in": "r²SCAN", "starting_structure": "a calculated one from the Alexandria database"}, "values": {"filled_shells": {"La 5d": {"electrons_per_atom": 2.5, "centre_eV": -2.09, "lower_mark_eV": -5.4, "upper_mark_eV": -0.4}, "La 4f": {"electrons_per_atom": 0.1, "centre_eV": -1.42, "lower_mark_eV": -4.9, "upper_mark_eV": -0.3}, "Sc 3d": {"electrons_per_atom": 1.5, "centre_eV": -1.42, "lower_mark_eV": -4.4, "upper_mark_eV": -0.2}, "Ag 4d": {"electrons_per_atom": 9.8, "centre_eV": -4.98, "lower_mark_eV": -5.2, "upper_mark_eV": -4.6}, "In 5s": {"electrons_per_atom": 1.2, "centre_eV": -5.56, "lower_mark_eV": -6.4, "upper_mark_eV": -3.4}, "In 5p": {"electrons_per_atom": 2.6, "centre_eV": -1.63, "lower_mark_eV": -3.9, "upper_mark_eV": -0.5}}, "states_at_the_fermi_level_per_eV_per_atom": 0.79, "mean_states_per_eV_per_atom_in_ranges_from_the_fermi_level": {"−1.5 to 0 eV": 0.67, "−0.3 to 0 eV": 0.42, "0 to 0.3 eV": 1.37, "0 to 1.5 eV": 1.33}, "shares_at_the_fermi_level_percent": {"Sc 3d": 47, "La 5d": 36, "In 5p": 5, "Ag 4d": 3, "La 4f": 2, "the rest": 7}, "states_at_the_fermi_level_per_eV_per_atom_of_its_element": {"La 5d": 1.13, "La 4f": 0.07, "Sc 3d": 1.5, "Ag 4d": 0.089, "In 5s": 0.015, "In 5p": 0.14}}, "ground_state": {"method": "r²SCAN", "program": "our DFT code", "energy_above_hull_meV_per_atom": 81, "magnetic_order": "none"}, "notes_on_the_results": {"notes": ["Within 1.5 eV of the Fermi level the density of states, per eV and atom and averaged over about 0.1 eV, is highest (2.45) at +0.75 eV. It stays above half of that from +0.63 to +1.28 eV. Within 1.5 eV of the Fermi level it is lowest (0.39) at −0.15 eV."]}, "run_times": {"this_property": ["Our DFT code, r²SCAN single point with density of states (4 atoms, 8×8×8 k-mesh, 15×15×15 k-mesh for the density of states): 18 s on 4 vCPUs (AMD EPYC)."]}}